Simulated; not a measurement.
{"formula": "BaSr4Te5", "space_group": "I4/mmm", "property": "dielectric response", "method": {"name": "r²SCAN perturbation theory for the field, and r²SCAN+rVV10 finite displacements for the vibrations, at 0 K", "program": "dft", "known_error": "In our tests against measurements, in r²SCAN, electronic permittivities of main-group and closed-shell compounds were typically 4% too high (65 crystals), and static ones under 20 were 4% off (85, mostly measured at room temperature)."}, "notes": ["The indices and the reflectance, at normal incidence, hold well below the gap and above the vibrations, and the polarisability is by Clausius and Mossotti's relation. A single permittivity is a mean over directions, and the single index and the reflectance follow from the mean electronic permittivity. The principal indices are listed lowest first, and the birefringence is their spread.", "Tensors have x along a and y in the plane of a and b, and a Born tensor is that of the atom at its site's listed position, with a row for each direction of the field. An element's sites are numbered in the structure's order.", "The listed frequencies are harmonic, at Γ and transverse, with each degenerate set given once. Stability away from Γ wasn't calculated.", "The values leave out spin–orbit coupling.", "The remaining notes are on the crystal's structure and ground state.", "The gap in r²SCAN+rVV10 is typically 20 to 30% too narrow, by our tests.", "With spin–orbit coupling a gap in r²SCAN+rVV10 is usually too narrow, so it needn't be nearer the real one than the gap without."], "values": {"static_permittivity": 10.6, "electronic_permittivity": 5.38, "ionic_permittivity": 5.24, "refractive_index": 2.32, "principal_refractive_indices": [2.317, 2.32, 2.32], "birefringence": 0.003, "reflectance_below_the_gap": 0.158, "electronic_polarisability_Å3_per_formula_unit": 54.4, "static_permittivity_tensor": [[10.7, 0, 0], [0, 10.7, 0], [0, 0, 10.5]], "electronic_permittivity_tensor": [[5.38, 0, 0], [0, 5.38, 0], [0, 0, 5.37]], "born_charges_e": [{"site": "Ba", "mean": 2.51, "tensor": [[2.53, 0, 0], [0, 2.53, 0], [0, 0, 2.47]]}, {"site": "Sr1", "mean": 2.37, "tensor": [[2.36, 0, 0], [0, 2.36, 0], [0, 0, 2.38]]}, {"site": "Sr2", "mean": 2.38}, {"site": "Te1", "mean": -2.47, "tensor": [[-2.51, 0, 0], [0, -2.51, 0], [0, 0, -2.39]]}, {"site": "Te2", "mean": -2.39, "tensor": [[-2.39, 0, 0], [0, -2.39, 0], [0, 0, -2.4]]}, {"site": "Te3", "mean": -2.37, "tensor": [[-2.35, 0, 0], [0, -2.35, 0], [0, 0, -2.41]]}], "infrared_active_frequencies_cm-1": [30, 45, 73, 80, 112, 112, 114, 117, 128, 140], "permittivity_that_each_adds": [0.01, 0.01, 0.01, 0.14, 3.05, 1.04, 0.04, 0.31, 0.4, 0.22], "other_optical_frequencies_cm-1": [31, 48, 77, 88, 113, 115, 126, 144], "highest_polar_longitudinal_frequency_cm-1": 166}, "structure": {"cell": {"a": 4.773, "c": 33.679}, "sites": [["Ba", "2a", 0, 0, 0], ["Sr", "4e", 0, 0, 0.201], ["Sr", "4e", 0, 0, 0.3986], ["Te", "2b", 0, 0, 0.5], ["Te", "4e", 0, 0, 0.1026], ["Te", "4e", 0, 0, 0.2997]], "relaxed_in": "r²SCAN+rVV10", "starting_structure": "a calculated one from the Alexandria database"}, "ground_state": {"method": "r²SCAN+rVV10", "program": "dft", "energy_above_hull_meV_per_atom": 13, "magnetic_order": "none"}, "notes_on_the_results": {"notes": ["Of the 5.24 that the ions add to the mean permittivity, 3.05 comes from the vibration at 112 cm⁻¹ (kinetic energy 60% Sr and 40% Te) and 1.04 from that at 112 cm⁻¹ (74% Sr and 26% Te). The lowest vibration that adds 0.1 or more is at 80 cm⁻¹ (60% Te and 32% Ba), and adds 0.14. The polar vibrations' mean frequency, weighted by what each adds and taken over inverse squares, is 112 cm⁻¹.", "The lowest optical vibration's kinetic energy is 53% Te, 27% Ba and 20% Sr, and the highest one's 62% Sr and 38% Te.", "The structure's symmetry forbids piezoelectricity."]}, "run_times": {"this_property": ["r²SCAN+rVV10 finite-difference Γ-point phonons with their ground state (10 atoms, 49 k-points): 38 s on 16 vCPUs (AMD EPYC).", "r²SCAN DFPT permittivity and Born charges with their ground state (10 atoms, 49 k-points, further k-points of its own for the field's response): 32 s on 16 vCPUs (AMD EPYC).", "Together these used 19 vCPU-minutes."]}}